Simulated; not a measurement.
{"formula": "Bi4O4ICl3", "space_group": "P4mm", "property": "electric field gradients and quadrupole couplings", "method": {"name": "r²SCAN+rVV10", "program": "dft", "known_error": "In our tests on 74 crystals, 83 quadrupole couplings of various elements lay typically 10% from the measured ones, and within 25% four times in five, though small ones can be far off."}, "notes": ["The gradients are for atoms at rest. Vzz is the tensor's principal value of largest size. A coupling is the size of eQVzz/h, for the isotope's tabulated quadrupole moment Q (Stone, IAEA, INDC(NDS)-0833, 2021, and for Bi arXiv:2503.19488). A site's number counts its element's sites in the structure's order. The gradients are calculated with harder PAW data than usual, which can change the gradients at elements other than Bi by about a tenth.", "Spin–orbit coupling is left out, which can move the gradients at and beside Bi and I. In our tests it moved some heavy elements' by next to nothing, and Bi's in Bi₂Se₃ by over half.", "The remaining notes are on the crystal's structure and ground state.", "The gap in r²SCAN+rVV10 is typically 20 to 30% too narrow, by our tests.", "With spin–orbit coupling a gap in r²SCAN+rVV10 is usually too narrow, so it needn't be nearer the real one than the gap without."], "caution": "The crystal's structure or ground state is in some doubt; see the notes after the results.", "structure": {"cell": {"a": 3.911, "c": 15.735}, "sites": [["Bi", "1a", 0, 0, 0], ["Bi", "1a", 0, 0, 0.4646], ["Bi", "1b", 0.5, 0.5, 0.1581], ["Bi", "1b", 0.5, 0.5, 0.6232], ["O", "2c", 0.5, 0, 0.0791], ["O", "2c", 0.5, 0, 0.5439], ["I", "1a", 0, 0, 0.742], ["Cl", "1a", 0, 0, 0.2423], ["Cl", "1b", 0.5, 0.5, 0.3805], ["Cl", "1b", 0.5, 0.5, 0.9151]], "relaxed_in": "r²SCAN+rVV10", "starting_structure": "a calculated one, made by putting other elements into a structure from the Materials Project or the Crystallography Open Database and relaxing it with the learned potential PET-OMat"}, "values": {"sites": {"Bi1": {"Vzz_1e21_V_per_m2": -14.4, "asymmetry": 0.0, "Vzz_axis": "along c", "isotope": "209Bi", "quadrupole_coupling_size_MHz": 147, "highest_NQR_line_MHz": 24.5}, "Bi2": {"Vzz_1e21_V_per_m2": -13.0, "asymmetry": 0.0, "Vzz_axis": "along c", "isotope": "209Bi", "quadrupole_coupling_size_MHz": 133, "highest_NQR_line_MHz": 22.2}, "Bi3": {"Vzz_1e21_V_per_m2": -13.3, "asymmetry": 0.0, "Vzz_axis": "along c", "isotope": "209Bi", "quadrupole_coupling_size_MHz": 136, "highest_NQR_line_MHz": 22.6}, "Bi4": {"Vzz_1e21_V_per_m2": -11.1, "asymmetry": 0.0, "Vzz_axis": "along c", "isotope": "209Bi", "quadrupole_coupling_size_MHz": 113, "highest_NQR_line_MHz": 18.8}, "O1": {"Vzz_1e21_V_per_m2": -0.75, "asymmetry": 0.26, "isotope": "17O", "quadrupole_coupling_size_MHz": 0.467, "highest_NQR_line_MHz": 0.138}, "O2": {"Vzz_1e21_V_per_m2": 0.69, "asymmetry": 0.13, "isotope": "17O", "quadrupole_coupling_size_MHz": 0.428, "highest_NQR_line_MHz": 0.128}, "I": {"Vzz_1e21_V_per_m2": 3.94, "asymmetry": 0.0, "isotope": "127I", "quadrupole_coupling_size_MHz": 65.5, "highest_NQR_line_MHz": 19.6}, "Cl1": {"Vzz_1e21_V_per_m2": -3.06, "asymmetry": 0.0, "isotope": "35Cl", "quadrupole_coupling_size_MHz": 6.05, "highest_NQR_line_MHz": 3.03}, "Cl2": {"Vzz_1e21_V_per_m2": -3.27, "asymmetry": 0.0, "isotope": "35Cl", "quadrupole_coupling_size_MHz": 6.47, "highest_NQR_line_MHz": 3.23}, "Cl3": {"Vzz_1e21_V_per_m2": -4.58, "asymmetry": 0.0, "isotope": "35Cl", "quadrupole_coupling_size_MHz": 9.05, "highest_NQR_line_MHz": 4.52}}}, "ground_state": {"method": "r²SCAN+rVV10", "program": "dft", "energy_above_hull_meV_per_atom": 7, "magnetic_order": "none"}, "notes_on_the_results": {"notes": ["By Löwdin's projections, Bi1's p orbital along the axis of Vzz holds 0.60 electrons, and the two across it 0.55 each on average; Bi2's p orbital along the axis of Vzz holds 0.59 electrons, and the two across it 0.54 each on average; Bi3's p orbital along the axis of Vzz holds 0.59 electrons, and the two across it 0.54 each on average. These counts move charge from anions to cations, so they compare only between sites with like neighbours, and to about 0.03 electron. In our tests an imbalance of under 0.2 electron followed the gradient poorly.", "The remaining notes are on the crystal's structure and ground state.", "The crystal's relaxation moved far from the starting structure."]}, "run_times": {"this_property": ["r²SCAN+rVV10 single point with electric field gradients (12 atoms, 196 k-points, 800 eV cutoff): 2.1 min on 4 vCPUs (Intel Xeon).", "r²SCAN+rVV10 single point (12 atoms, 196 k-points): 61 s on 4 vCPUs (Intel Xeon).", "Together these used 13 vCPU-minutes."]}}